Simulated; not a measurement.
{"formula": "Rh2HfAl", "space_group": "I4/mmm", "property": "Bader charges", "method": {"name": "r²SCAN, with Bader's analysis of the density", "program": "our DFT code", "known_error": "In our tests on over 100 crystals, our DFT code's and VASP's mean charges of an element differed by 0.01 e in the median, and by about 0.3 e at most, in perchlorates, where our DFT code's match a calculation with all the electrons."}, "notes": ["A Bader charge is not an oxidation state: in a salt it's usually smaller, and in an alloy it also counts how the atoms share the space.", "Our own script averages the atoms' charges, and gives any maximum of the density on a bond between two like atoms of a non-metal or metalloid to those atoms.", "Electrons between the atoms, as in an electride, count as an atom's unless the density has a maximum there.", "The values leave out spin–orbit coupling."], "values": {"mean_charges_e": {"Rh": -1.63, "Hf": 1.73, "Al": 1.54}, "mean_basin_volumes_Å3": {"Rh": 20.7, "Hf": 12.1, "Al": 7.8}}, "structure": {"cell": {"a": 4.259, "c": 6.759}, "sites": [["Rh", "4d", 0, 0.5, 0.25], ["Hf", "2a", 0, 0, 0], ["Al", "2b", 0, 0, 0.5]], "relaxed_in": "r²SCAN", "starting_structure": "a calculated one from the Open Quantum Materials Database"}, "ground_state": {"method": "r²SCAN", "program": "our DFT code", "energy_above_hull_meV_per_atom": 0, "magnetic_order": "none"}, "run_times": {"this_property": ["Our DFT code, r²SCAN single point with Bader charges (4 atoms, 3,456 k-points): 20 s on 4 vCPUs (AMD EPYC)."]}}